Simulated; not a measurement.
{"material": "amorphous SiO₂/largely crystalline HfO₂ with an oxide layer of 50% Ra and 50% Yb", "family": "dipole layers between amorphous silica and largely crystalline hafnia", "design": {"dopant": "Yb", "codopant": "Ra", "share": 50}, "added_cations_1e14_per_cm2": {"Ra": 3.63, "Yb": 3.63}, "method": "Learned potentials made this structure. NEP89 quenched the two films, and PET-MAD relaxed them, and then, with every mass set to 25 u, melted the middle of the stack at 5000 K, held it at 3200 K for 4.5 ps, cooled it to 1400 K in 9 ps and then to 100 K, and relaxed it. r²SCAN in VASP at 420 eV (PAW, Γ point, dipole correction) then relaxed it for up to 12 steps, towards 0.12 eV/Å. Atoms tagged 0 stayed where the potentials put them, and those tagged 2 moved as one body. A threshold shift is the vacuum step of a blank, which is the same stack with a layer of HfO₂, less this stack's. The learned potential is poor for open 4f shells, so it melted Lu in place of Yb, and only the DFT relaxation tells the two apart. There Yb is trivalent, with its 4f electrons held in the core, so their levels are left out of the gap. Our DFT code has no PAW file of Eu, Gd or Yb with 4f in the core, so VASP calculated these cells. The undoped ones are our DFT code's.", "check_against_measurements": "This method missed its check: for six elements, differences between mean shifts were 0.32 V off, where 0.25 was allowed and predicting no change gives 0.44. That supports a large change's direction, and not its size. The other quantities are unchecked. No measured shift was compared for Ra. No measured shift was compared for Yb.", "limits": "There is no silicon channel, gate metal or fixed charge, and the layer was put at the interface by hand. The potentials have no explicit long-range electrostatics. PET-MAD's energies favour large dipoles more than r²SCAN's do, so it probably exaggerates differences between layers. The slab's free faces can set its gap. The melt's height is fixed by an assumed volume for each oxide, which the added thickness mostly repeats.", "note": "This is one small glass. Its step scatters from glass to glass by 0.6 to 1.2 V, depending on the layer, so only the mean of many is a prediction. A state's shares are of its weight inside VASP's PAW spheres, and another division would give other shares.", "zero_of_the_shifts": "The blank only adds HfO₂ to HfO₂, which should shift nothing, yet its vacuum step lies 0.26 ± 0.05 V from that of the stack with no layer, for an unknown cause. So the zero of these shifts is unsure by about that much, and those from the blank were mostly more negative than the measured ones.", "threshold_shift_of_all_cells_V": {"mean": -0.791, "standard_error": 0.085, "cells": 128, "mean_from_the_stack_with_no_layer": -0.526}, "r2SCAN": {"vacuum_step_hafnia_less_silica_eV": 0.505, "slab_gap_eV": 3.605, "highest_filled_state_shares": {"O": 0.89, "Si": 0.0, "Hf": 0.08, "Ra": 0.03, "Yb": 0.0}, "lowest_empty_state_shares": {"O": 0.5, "Si": 0.29, "Hf": 0.0, "Ra": 0.01, "Yb": 0.2}, "threshold_shift_V": -2.335, "largest_force_left_eV_per_angstrom": 0.17, "dopants": {"Ra": {"effective_coordination_number": 5.68, "oxygen_bond_angstrom": 2.777, "share_of_its_oxygens_on_Si": 0.53, "share_of_its_oxygens_on_Hf": 0.53}, "Yb": {"effective_coordination_number": 5.25, "oxygen_bond_angstrom": 2.18, "share_of_its_oxygens_on_Si": 0.59, "share_of_its_oxygens_on_Hf": 0.45}}, "Si_O_Si_bridges": 40, "oxygens_on_one_Si": 16, "O_O_bonds": 0}, "structure_from_the_learned_potentials": {"cell_angstrom": [10.5, 10.5, 30.0], "elements": "O O Si O O Si O O O O Si Si O Si O O Si Si Si O Si O O O Si Si O O O O Si Si O O O O Si O O O O O Si O Si Si O Si O O O O Si O O O O O O O O Si O Si Si Si O O Si O O O O O Hf O O O O O O Hf Hf Hf Hf O Hf Hf O O O O O O O Hf O Hf O O O O O O Hf O Hf Hf O O Hf O Hf O O O O O Hf Hf Hf O O Hf O O O Hf O O O Hf Hf O O Hf O O O O Hf Hf O O Ra O Ra Yb O O O O Yb O O O Yb Ra Ra O Yb O", "tags": "100111001101111001110010100101000110100000010100001100010110011111110101211221212111122111112222212112211222112221221111111122221112212212112222111111111111111111", "positions_angstrom": [[9.133, 4.235, 18.73], [4.109, 6.675, 7.62], [1.584, 4.051, 8.144], [6.096, 9.45, 12.371], [7.804, 5.542, 10.999], [0.992, 5.513, 10.792], [2.352, 7.379, 5.867], [8.678, 5.124, 7.761], [10.267, 1.351, 11.27], [8.704, 3.413, 9.831], [1.629, 8.667, 6.588], [8.048, 4.132, 17.459], [2.391, 8.222, 10.943], [1.186, 8.267, 9.749], [2.472, 8.743, 16.95], [1.655, 8.47, 8.214], [7.398, 9.168, 8.676], [2.043, 7.657, 12.575], [6.312, 10.328, 11.06], [5.34, 6.396, 11.375], [3.836, 0.393, 6.445], [2.869, 3.189, 7.676], [3.459, 7.922, 13.25], [0.127, 3.354, 7.979], [5.308, 2.474, 11.566], [7.943, 5.652, 6.396], [7.91, 9.407, 5.576], [0.499, 6.82, 9.938], [6.96, 10.434, 7.756], [10.263, 4.766, 11.46], [5.672, 6.67, 8.04], [6.789, 10.482, 6.136], [5.194, 10.15, 5.895], [0.308, 9.498, 10.304], [2.227, 0.66, 9.99], [5.534, 3.272, 6.802], [1.05, 10.131, 13.845], [0.074, 8.82, 6.1], [6.182, 8.06, 8.736], [6.534, 6.389, 6.709], [7.602, 4.289, 5.524], [2.514, 9.981, 6.193], [3.943, 3.288, 6.446], [6.628, 1.377, 11.403], [9.007, 8.393, 6.302], [3.783, 7.857, 17.157], [3.984, 0.674, 8.051], [2.973, 6.073, 6.614], [8.116, 2.613, 7.427], [3.692, 1.853, 5.691], [1.728, 0.096, 12.431], [1.752, 4.503, 9.756], [9.042, 3.619, 8.275], [3.614, 4.779, 5.792], [7.008, 1.477, 5.491], [1.728, 6.105, 12.166], [8.846, 6.849, 5.75], [6.735, 5.786, 20.548], [8.222, 2.72, 16.753], [8.65, 8.45, 7.901], [5.913, 5.393, 9.008], [0.957, 0.363, 10.995], [8.39, 3.382, 12.538], [8.772, 4.24, 11.234], [3.778, 0.815, 9.623], [6.233, 5.347, 10.612], [6.637, 4.116, 18.358], [4.341, 2.153, 10.299], [7.038, 2.917, 6.261], [7.543, 9.737, 10.178], [1.665, 5.462, 7.365], [5.006, 8.84, 16.653], [0.48, 5.915, 24.502], [4.074, 2.374, 20.762], [2.68, 4.093, 20.368], [8.12, 7.656, 22.494], [5.399, 0.66, 22.689], [5.036, 2.518, 16.454], [8.164, 2.404, 24.448], [3.667, 9.457, 20.836], [0.474, 2.415, 24.508], [1.816, 0.172, 17.096], [2.852, 7.572, 20.432], [0.18, 5.99, 19.145], [6.372, 9.25, 18.06], [0.472, 9.417, 24.509], [6.872, 4.155, 24.075], [7.851, 7.486, 20.332], [9.322, 9.414, 20.867], [3.433, 1.066, 18.307], [3.988, 6.322, 16.714], [0.566, 6.091, 17.212], [8.12, 4.153, 22.49], [8.164, 9.401, 24.454], [5.399, 4.16, 22.685], [1.622, 7.666, 24.08], [0.149, 0.663, 22.692], [2.901, 0.784, 20.351], [2.87, 7.672, 22.493], [1.54, 2.34, 20.613], [0.924, 8.446, 13.484], [8.12, 0.652, 22.496], [5.399, 7.664, 22.687], [9.278, 2.459, 20.8], [5.15, 2.39, 18.379], [0.147, 7.665, 22.693], [4.284, 2.411, 22.975], [6.87, 7.656, 24.078], [6.707, 2.488, 20.393], [9.09, 0.745, 18.847], [1.62, 0.665, 24.083], [8.169, 5.9, 24.448], [9.535, 2.41, 22.977], [6.27, 0.719, 18.636], [5.723, 2.409, 24.502], [2.915, 9.417, 24.453], [6.9, 9.329, 20.153], [0.603, 1.868, 17.152], [7.844, 4.113, 20.442], [10.21, 9.363, 19.082], [0.116, 2.288, 19.172], [4.058, 7.73, 18.799], [1.195, 0.278, 19.247], [7.704, 0.74, 20.334], [2.87, 4.163, 22.489], [2.92, 5.915, 24.444], [2.918, 2.418, 24.451], [9.537, 5.909, 22.976], [2.027, 0.137, 15.039], [9.241, 7.569, 18.796], [4.075, 5.892, 20.791], [9.533, 9.412, 22.98], [6.869, 0.655, 24.08], [6.753, 7.34, 18.522], [5.726, 5.909, 24.499], [4.287, 5.912, 22.971], [9.301, 5.883, 20.814], [0.149, 4.16, 22.691], [1.625, 5.851, 20.561], [3.909, 4.075, 18.73], [1.625, 4.163, 24.078], [4.283, 9.413, 22.978], [5.722, 9.408, 24.506], [2.87, 0.669, 22.496], [5.056, 0.299, 14.755], [1.16, 4.064, 18.887], [6.568, 3.855, 14.602], [4.567, 8.204, 11.552], [7.589, 1.279, 14.514], [1.164, 8.002, 19.457], [10.497, 9.739, 17.048], [4.821, 10.152, 10.293], [5.27, 5.838, 18.908], [4.774, 2.346, 13.039], [5.913, 3.897, 11.216], [8.008, 5.309, 16.384], [8.693, 1.319, 12.73], [2.279, 4.341, 16.407], [9.388, 7.461, 15.914], [7.759, 9.606, 16.76], [8.97, 0.814, 16.243], [10.049, 0.174, 14.124]]}, "structure_after_r2SCAN": {"cell_angstrom": [10.5, 10.5, 30.0], "elements": "O O Si O O Si O O O O Si Si O Si O O Si Si Si O Si O O O Si Si O O O O Si Si O O O O Si O O O O O Si O Si Si O Si O O O O Si O O O O O O O O Si O Si Si Si O O Si O O O O O Hf O O O O O O Hf Hf Hf Hf O Hf Hf O O O O O O O Hf O Hf O O O O O O Hf O Hf Hf O O Hf O Hf O O O O O Hf Hf Hf O O Hf O O O Hf O O O Hf Hf O O Hf O O O O Hf Hf O O Ra O Ra Yb O O O O Yb O O O Yb Ra Ra O Yb O", "tags": "100111001101111001110010100101000110100000010100001100010110011111110101211221212111122111112222212112211222112221221111111122221112212212112222111111111111111111", "positions_angstrom": [[8.882, 3.869, 18.494], [4.109, 6.675, 7.62], [1.584, 4.051, 8.144], [6.078, 9.441, 12.285], [7.76, 5.528, 11.007], [0.96, 5.488, 10.766], [2.352, 7.379, 5.867], [8.678, 5.124, 7.761], [10.171, 1.361, 11.113], [8.67, 3.433, 9.816], [1.629, 8.667, 6.588], [7.847, 3.754, 17.206], [2.342, 8.203, 10.882], [1.129, 8.242, 9.726], [2.225, 8.272, 16.56], [1.655, 8.47, 8.214], [7.398, 9.168, 8.676], [2.017, 7.624, 12.513], [6.26, 10.358, 11.006], [5.3, 6.441, 11.313], [3.836, 0.393, 6.445], [2.869, 3.189, 7.676], [3.423, 7.927, 13.186], [0.127, 3.354, 7.979], [5.207, 2.456, 11.48], [7.943, 5.652, 6.396], [7.91, 9.407, 5.576], [0.454, 6.784, 9.892], [6.96, 10.434, 7.756], [10.226, 4.76, 11.444], [5.672, 6.67, 8.04], [6.789, 10.482, 6.136], [5.194, 10.15, 5.895], [0.224, 9.473, 10.214], [2.135, 0.675, 9.88], [5.534, 3.272, 6.802], [0.965, 10.047, 13.698], [0.074, 8.82, 6.1], [6.182, 8.06, 8.736], [6.534, 6.389, 6.709], [7.602, 4.289, 5.524], [2.514, 9.981, 6.193], [3.943, 3.288, 6.446], [6.561, 1.421, 11.249], [9.007, 8.393, 6.302], [3.53, 7.369, 16.809], [3.984, 0.674, 8.051], [2.973, 6.073, 6.614], [8.116, 2.613, 7.427], [3.692, 1.853, 5.691], [1.63, 0.058, 12.293], [1.741, 4.484, 9.744], [9.042, 3.619, 8.275], [3.614, 4.779, 5.792], [7.008, 1.477, 5.491], [1.747, 6.07, 12.091], [8.846, 6.849, 5.75], [6.453, 5.317, 20.25], [8.083, 2.339, 16.534], [8.65, 8.45, 7.901], [5.913, 5.393, 9.008], [0.857, 0.363, 10.881], [8.333, 3.365, 12.53], [8.726, 4.223, 11.246], [3.699, 0.839, 9.601], [6.189, 5.339, 10.628], [6.402, 3.69, 18.064], [4.266, 2.216, 10.174], [7.038, 2.917, 6.261], [7.523, 9.755, 10.161], [1.665, 5.462, 7.365], [4.754, 8.411, 16.429], [0.164, 5.43, 24.18], [3.806, 1.875, 20.458], [2.381, 3.624, 20.066], [7.804, 7.171, 22.172], [5.084, 0.175, 22.367], [4.747, 2.146, 16.317], [7.848, 1.919, 24.126], [3.392, 8.958, 20.532], [0.158, 1.93, 24.186], [1.616, -0.31, 16.896], [2.555, 7.083, 20.12], [-0.089, 5.532, 18.821], [6.194, 8.792, 17.72], [0.157, 8.932, 24.187], [6.556, 3.67, 23.753], [7.576, 7.01, 20.015], [9.056, 8.953, 20.56], [3.206, 0.557, 18.074], [3.834, 5.861, 16.314], [0.4, 5.63, 16.959], [7.804, 3.668, 22.168], [7.848, 8.916, 24.132], [5.083, 3.675, 22.363], [1.306, 7.181, 23.758], [-0.167, 0.178, 22.37], [2.624, 0.283, 20.065], [2.554, 7.186, 22.171], [1.282, 1.847, 20.328], [0.832, 8.378, 13.331], [7.804, 0.167, 22.174], [5.083, 7.178, 22.365], [8.98, 1.974, 20.487], [4.912, 1.934, 18.23], [-0.169, 7.18, 22.371], [3.968, 1.926, 22.653], [6.554, 7.171, 23.756], [6.427, 2.03, 20.029], [8.837, 0.265, 18.525], [1.304, 0.18, 23.761], [7.853, 5.415, 24.127], [9.219, 1.925, 22.655], [6.044, 0.253, 18.297], [5.407, 1.924, 24.18], [2.599, 8.932, 24.131], [6.676, 8.878, 19.819], [0.398, 1.385, 16.933], [7.565, 3.674, 20.134], [9.935, 8.874, 18.769], [-0.124, 1.802, 18.902], [3.67, 7.155, 18.458], [0.933, -0.226, 18.994], [7.453, 0.28, 20.004], [2.555, 3.678, 22.167], [2.604, 5.43, 24.122], [2.602, 1.933, 24.129], [9.221, 5.424, 22.654], [1.963, -0.047, 14.889], [8.962, 7.107, 18.478], [3.786, 5.416, 20.504], [9.217, 8.927, 22.658], [6.553, 0.17, 23.758], [6.446, 6.895, 18.259], [5.411, 5.424, 24.177], [3.971, 5.427, 22.649], [9.004, 5.432, 20.532], [-0.167, 3.675, 22.369], [1.35, 5.379, 20.238], [3.645, 3.61, 18.484], [1.309, 3.678, 23.756], [3.967, 8.928, 22.656], [5.406, 8.923, 24.184], [2.554, 0.184, 22.174], [4.955, -0.005, 14.689], [0.869, 3.57, 18.641], [6.171, 3.614, 14.581], [4.521, 8.235, 11.499], [7.443, 1.0, 14.303], [0.875, 7.552, 19.188], [10.289, 9.293, 16.768], [4.743, 10.192, 10.277], [4.981, 5.375, 18.608], [4.589, 2.141, 12.878], [5.802, 3.918, 11.263], [7.838, 4.951, 16.161], [8.602, 1.286, 12.657], [2.08, 3.742, 16.21], [9.284, 7.056, 15.569], [7.536, 9.176, 16.393], [8.774, 0.426, 16.029], [9.979, 0.114, 13.953]]}, "run_times": ["melt and quench of 2 cells with the learned potential PET-MAD, 64 runs (162 atoms): 2,057 to 6,083 s each on 4 vCPUs (AMD EPYC, Intel Xeon).", "r²SCAN relaxation in VASP, 128 runs (162 atoms): 1,213 to 7,098 s each on 16 vCPUs (AMD EPYC, Intel Xeon).", "HSE06 single point in VASP, 4 runs (162 atoms): 1,849 to 2,240 s each on 16 vCPUs (AMD EPYC, Intel Xeon)."]}